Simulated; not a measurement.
{"step": "CH3C(O)2CHC(CH3)O* → CH3C(CH)O* + CH3C(O)O*", "face": "Mo(321)", "about": "Part of a network of reactions for the thermal atomic layer deposition of Mo on itself. The slab was cut from the crystal at rev-vdW-DF2's lattice (a = 3.149 Å), and is 8.2 Å thick, with its lowest 45% of atoms held. It has narrow (110) terraces, between close-packed steps. In rev-vdW-DF2's tests of this slab with Cl, CO and an adatom, a finer k-mesh than the energies' moved an energy of adsorption by up to 0.02 eV (0.9%), a wider cell (where the site was the same) by 0.010 eV (0.5%), and more held layers by 0.007 eV (0.4%), where the percentages are of those energies' mean size.", "method": "Plane-wave PAW DFT in our DFT code. rev-vdW-DF2 made the structures and vibrations, from starts that learned potentials proposed, and r²SCAN+rVV10, optB88-vdW and RPBE are single points on those structures. optB88-vdW is close kin to rev-vdW-DF2, so their agreement shows little, and RPBE has no dispersion, so it binds large fragments too weakly. A star marks what is adsorbed. Each fragment is alone in its cell on a clean face, where a film that grows is crowded and rough. Energies are electronic, with no zero-point energy unless they say so. The slab is Mo66, with its lowest 30 atoms held, in a cell of 1.11 nm² by 25 Å, with a dipole correction. Its k-mesh is 2×2 shifted for structures and 3×3 for energies, which are extrapolated from a Gaussian smearing of 0.2 eV. Each energy had a search for lower electronic states. rev-vdW-DF2's also tested for a magnet, and the other methods have spin only where it found one. Wavenumbers are with the slab held still, so by the reduced mass the stretch of a bond to one of its atoms is too low, by up to about half where that atom is much the lighter. Reactants and products are each at their lowest found, and apart, from runs that aren't among those timed here. Atoms count as bonded within 1.22 times the sum of their covalent radii plus 0.1 Å, and hollows of different stacking aren't told apart.", "search": "The learned potential PET-MAD began 18 scans and 40 guesses with the bonds half made, and refined the lowest, which it also tried at 24 other places. Another learned potential climbed from 32 copies of the lowest tops. DFT tried 1 of the lowest paths, and a lower one may exist. Moves between sites and conformers are taken to be faster than the step. One calculator jumped between all these structures, which is the likely cause of any warning on its trajectory's energy.", "known_errors": ["Against 15 barriers of small molecules on Ru, Rh, Ir and NiAl, derived from measurements (three are those of functionals that match molecular beams, one of them RPBE), the mean absolute error was 0.41 eV (46% of the mean size) in rev-vdW-DF2, 0.50 (55%) in r²SCAN+rVV10, 0.35 (39%) in optB88-vdW and 0.16 (18%) in RPBE. On average rev-vdW-DF2 put the 7 from the gas 0.56 eV (77%) too low, the 5 splittings on the surface 0.29 eV (31%) too low and the 3 recombinations 0.28 eV (22%) too high. In rev-vdW-DF2, 29 differences between them of over 0.2 eV (0.87 on average) were 58% off, and 86% had the right sign. So rev-vdW-DF2 missed our pass mark (0.2 eV and 25%, with differences under 50% off and 85% right in sign). RPBE met it. Trends between faces are barely tested. No measured case had a halogen, a precursor or a large ligand, or was on Mo or a silicide.", "A random 162 steps were searched again on PET-MAD alone, about three times as hard and from another seed. In rev-vdW-DF2 its top was over 0.1 eV lower (about 14% of a typical barrier) in 24, and that much higher in 11. Only 10 of the lower ones were converged saddles that lead to the products, and those were at most 0.5 eV lower.", "As a test of the program alone, VASP made r²SCAN+rVV10 single points on the same structures for 1099 steps of smaller fragments without spin. Its barriers differed from our DFT code's by a mean 0.004 eV (0.6% of their mean size), and by at most 0.03."], "outcome": "The top is a saddle that was converged on DFT's forces, with a negative curvature along its mode. DFT relaxations from its two sides gave the structures before and after it. Those could stop at 0.05 eV/Å, so either may be a shelf and no true minimum.", "top_above_the_reactants_eV": {"rev-vdW-DF2": 0.46, "r²SCAN+rVV10": 0.47, "optB88-vdW": 0.58, "RPBE": 0.7, "range": "0.24 eV, 43% of their mean size (0.12 eV without RPBE)"}, "reaction_energy_eV": {"rev-vdW-DF2": -0.5, "r²SCAN+rVV10": -0.52, "optB88-vdW": -0.45, "RPBE": -0.9, "range": "0.45 eV, 76% of their mean size (0.07 eV without RPBE)", "signs": "agree"}, "rates": {"about": "By transition-state theory, at kT/h over the highest in free energy of the top and the two sides, with no tunnelling, diffusion or count of equivalent paths. Where two fragments meet, a constant is per site, and is to be multiplied by both coverages. The adsorbate's atoms vibrate harmonically on a rigid slab, with imaginary modes and those under 50 cm⁻¹ raised to that, which understates the entropy of what is loosely bound.", "°C": [200, 300, 400], "forward": {"rev-vdW-DF2_zero_point_change_to_the_top_eV": -0.09, "rev-vdW-DF2_prefactor_over_the_top_at_300_°C_per_s": "6.6e+12", "log10_rate_constant_per_s": {"rev-vdW-DF2": [8.8, 9.6, 10.1], "r²SCAN+rVV10": [8.8, 9.6, 10.1], "optB88-vdW": [7.6, 8.6, 9.3], "RPBE": [6.3, 7.5, 8.4], "range": [2.5, 2.1, 1.7], "range_without_RPBE": [1.2, 1.0, 0.8]}}, "backward": {"rev-vdW-DF2_zero_point_change_to_the_top_eV": -0.01, "rev-vdW-DF2_prefactor_over_the_top_at_300_°C_per_s": "7.4e+10", "log10_rate_constant_per_s": {"rev-vdW-DF2": [0.7, 2.5, 3.7], "r²SCAN+rVV10": [0.5, 2.3, 3.5], "optB88-vdW": [0.1, 2.0, 3.3], "RPBE": [-6.0, -3.1, -1.0], "range": [6.7, 5.6, 4.7], "range_without_RPBE": [0.6, 0.5, 0.4]}}}, "in_rev-vdW-DF2": {"apart": {"CH3C(O)2CHC(CH3)O*": "O to 2 Mo (×3)", "CH3C(O)O*": "O to 1 Mo (×2)", "CH3C(CH)O*": "C to 2 Mo; C to 1 Mo; O to 2 Mo"}, "along_the_path": {"before": {"eV_against_the_top_on_the_structures_mesh": -0.36, "parting_C7–C9_Å": 1.6, "bonded": "C to 2 Mo (×2); O to 2 Mo (×3); C to 1 Mo"}, "top": {"eV_against_the_top_on_the_structures_mesh": 0.0, "parting_C7–C9_Å": 2.12, "bonded": "C to 2 Mo (×2); O to 2 Mo (×3); C to 1 Mo"}, "after": {"eV_against_the_top_on_the_structures_mesh": -0.65, "parting_C7–C9_Å": 4.72, "bonded": "C to 2 Mo (×2); O to 2 Mo (×2); O to 1 Mo"}}, "at_the_top": {"bonds_to_the_slab_Å": {"C5–Mo(s)": [2.5, 2.61], "O6–Mo(s)": [2.08, 2.18], "C7–Mo(s)": [2.24, 2.3], "C9–Mo(s)": [2.57], "O14–Mo(s)": [2.18, 2.22], "O15–Mo(s)": [2.18, 2.21]}, "own_bonds_Å": {"C1–C5": 1.51, "C5–O6": 1.4, "C5–C7": 1.44, "C9–C10": 1.5, "C9–O14": 1.36, "C9–O15": 1.35}, "bader_charge_e": -2.1, "bader_charges_e": {"C1": 0.04, "C5": 0.33, "O6": -1.09, "C7": -0.47, "C9": 1.17, "C10": 0.06, "O14": -1.14, "O15": -1.16}, "work_function_eV": {"clean": 4.45, "with_it": 3.9}, "d_band_centre_of_the_bonded_atoms_when_clean_eV": -0.18, "largest_move_of_a_slab_atom_Å": 0.18, "wavenumbers_cm-1": "244i 113 118 135 166 188 203 233 238 261 272 295 320 376 488 501 511 547 588 599 775 804 861 947 969 992 1006 1037 1136 1187 1195 1288 1346 1350 1414 1418 1422 1426 2909 2937 2965 2986 3024 3027 3068", "structure_Å": "C1 0.00 0.00 2.77; H2 -0.92 -0.58 2.63; H3 0.44 -0.26 3.76; H4 -0.26 1.07 2.79; C5 0.99 -0.30 1.68; O6 2.06 0.60 1.64; C7 1.16 -1.63 1.17; H8 0.46 -2.34 1.63; C9 2.99 -2.51 1.80; C10 2.62 -2.75 3.24; H11 2.44 -1.80 3.75; H12 3.47 -3.26 3.71; H13 1.74 -3.40 3.31; O14 3.97 -1.59 1.61; O15 3.04 -3.62 1.04; Mo(s) 0.28 -0.63 -0.70; Mo(s) 1.27 1.75 0.09; Mo(s) 3.39 -0.11 0.06; Mo(s) 2.15 -2.53 -0.63; Mo(s) 5.37 -2.04 0.00; Mo(s) 4.24 -4.40 -0.64"}}, "run_times": ["a search for a fragment's poses with the learned potential PET-MAD (81 atoms): 572 s on 16 vCPUs (AMD EPYC).", "a search for a step's saddles with the learned potential PET-MAD (81 atoms): 742 s on 16 vCPUs (AMD EPYC).", "rev-vdW-DF2 search for a saddle and its ends in our DFT code, with the learned potential PET-MAD choosing the steps (81 atoms): 669 s on 16 vCPUs (AMD EPYC).", "rev-vdW-DF2 relaxation of a slab in our DFT code (66 atoms): 29 s on 16 vCPUs (AMD EPYC).", "rev-vdW-DF2 single point on a slab in our DFT code, with a search for lower electronic states, 3 runs (66 to 81 atoms): 16 to 327 s each on 16 vCPUs (AMD EPYC).", "r²SCAN+rVV10 single point on a slab in our DFT code, with a search for lower electronic states, 2 runs (66 to 81 atoms): 117 to 238 s each on 16 vCPUs (AMD EPYC, Intel Xeon).", "optB88-vdW single point on a slab in our DFT code, with a search for lower electronic states, 2 runs (66 to 81 atoms): 36 to 158 s each on 16 vCPUs (AMD EPYC, Intel Xeon).", "RPBE single point on a slab in our DFT code, with a search for lower electronic states, 2 runs (66 to 81 atoms): 34 to 70 s each on 16 vCPUs (AMD EPYC).", "searches for saddles and their ends with a learned potential, and not DFT (81 atoms): 23 s on one shared H100.", "rev-vdW-DF2 force constants of an adsorbate by finite differences in our DFT code, 3 runs (81 atoms): 462 to 1,517 s each on 16 vCPUs (AMD EPYC, Intel Xeon)."]}